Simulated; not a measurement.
{"material": "PtSi on AlAs(001)", "family": "semiconductors under one contact", "design": {"semiconductor": "AlAs", "face": "(001)", "contact": "PtSi"}, "name": "PtSi on AlAs(001)", "semiconductor": "AlAs", "semiconductor_face": "(001)", "contact": "PtSi", "contact_structure": "MnP type", "contact_space_group": "Pnma", "spin": "none, so any magnetic order is left out", "terminating_element": null, "segregated_element": null, "method": "Periodic cells of alternating semiconductor and contact, each with two interfaces and its own orientation of the contact, which takes the strain. The learned potential PET-MAD chose each cell's endings and arrangement. Our DFT code then relaxed all but the semiconductor's middle in r²SCAN (PAW, 480 eV). A barrier joins r²SCAN's Fermi level to the bulk's HSE06 band edges through the electrostatic potential in that middle, with spin–orbit coupling in the valence edge. It and the interface energy are means of the cell's two interfaces. The interface energy is against the bulk semiconductor and the strained contact, whose strain energy is the learned potential's, at the chemical potentials given, which are in the middle of any range that is left free, and against the pure element for any added atoms. That with no reservoir has each cell at the potentials that favour it least, of those that the two crystals allow. A relaxation has settled once its forces are under 0.12 eV/Å and the next step promises under 0.03 eV, or once they are under 0.35 eV/Å and two steps have gained under 0.03 eV.", "check_against_measurements": {"summary": "The calculated electron barriers were compared with 84 published values, for cleanly laid metals and a few silicides on 16 semiconductors, and their difference between two semiconductors under one contact was 0.42 eV off (root mean square), or 0.38 eV without two partly finished cases. Diamond, SiC, GaN and ZnO were then set aside, as their barriers had been 0.6 to 1.2 eV off in separate checks of changing the contact, and on the other eleven it was 0.30 eV off, against 0.58 eV for predicting none, with barriers that were 0.16 eV too low on average, and nearly 0.4 eV on ZnS, ZnTe and CdTe. The difference between two contacts on one III–V crystal was worse than predicting none, and so was that between two nitrides or other such compounds on Si or Ge. On Ge, counting a later comparison, six of the seven contacts that were calculated under 0.35 eV measure 0.49 to 0.60. The ordered alloys, InAs, GaSb, AlSb, AlP, BP, BAs, BeTe, CdSe, the polar faces of CdS, compound contacts on any of these but Si and Ge, hole barriers, interface energies and the effect of changing the face are unchecked.", "properties": {"electron barrier": {"bar": "missed, with an error in a change of 0.42 eV, against a bar of 0.40 and 1.50 for predicting no change, once two partly finished cases are counted", "least_change_taken_as_resolved": "0.45 eV"}}, "failed": {"a barrier's change between two contacts on one III–V crystal": "an error in a change of 0.22 eV, against a bar of 0.40 and 0.17 for predicting no change", "a barrier's change between two nitrides or other such compounds on Si or Ge": "an error in a change of 0.36 eV, against a bar of 0.40 and 0.26 for predicting no change"}}, "notes": ["arsenic's chemical potential is against its layers as r²SCAN relaxed them, which lie much further apart than in grey arsenic", "every interface is clean and at 0 K; the search lets the outer 3 to 4 Å of each crystal mix, which for a reactive metal can take up most or all of the contact, as that may be only 11 Å thick", "the search is short and can miss the lowest arrangement, and the barriers have no image lowering or band bending", "the k-mesh is shifted to leave out the zone's centre, so states at a band's very edge aren't sampled; a negative barrier means that the Fermi level lies in the band, and its size is rough", "VASP supplied the band edges' small steps from the k-mesh to the true extrema, and the spin–orbit shift"], "caution": "Some of these results are doubtful; see the notes after them.", "electron_barrier_eV": 0.97, "hole_barrier_eV": 1.02, "hse06_band_gap_eV": 1.99, "interface_energy_J_per_m2": 0.53, "interface_energy_with_no_reservoir_J_per_m2": 1.59, "values_are": "means over the cells", "cells_without_a_result": 0, "barrier_standard_error_eV": 0.08, "barrier_standard_error_is": "from these cells' scatter", "chemical_potentials_against_the_elements_eV": {"Al": -0.63, "As": -0.63, "Pt": -0.69, "Si": -0.69}, "cells": [{"contact_face": "(100)", "contact_strains_percent": [4.7, -4.5], "area_angstrom2": 64.4, "formula": "Al39As32Pt37Si30", "electron_barrier_eV": 0.85, "hole_barrier_eV": 1.14, "interface_energy_J_per_m2": 0.51, "rough_electron_barriers_at_the_semiconductors_upper_and_lower_faces_from_the_field_in_its_middle_eV": [0.95, 0.75], "depth_of_the_deepest_atom_whose_bonding_differs_from_the_bulks_angstrom": 4.1, "k_mesh": [6, 2, 1], "largest_force_eV_per_angstrom": 0.044, "relaxation_settled": true, "thickest_mixed_layer_angstrom": 1.1, "contact_atoms": 67, "contact_atoms_over_3.6_angstrom_from_the_semiconductors": 44, "structure_from_the_learned_potential": {"lattice_angstrom": [[4.014, 4.014, 0.0], [-8.028, 8.028, 0.0], [1.116, -4.876, 40.682]], "species": ["Pt", "Pt", "Pt", "Pt", "Pt", "Pt", "Si", "Si", "Si", "Si", "Si", "Si", "Pt", "Pt", "Pt", "Pt", "Pt", "Pt", "Al", "Al", "Al", "Al", "Al", "Al", "As", "As", "As", "As", "Al", "Al", "Al", "Al", "As", "As", "As", "As", "Al", "Al", "Al", "Al", "As", "As", "As", "As", "Al", "Al", "Al", "Al", "As", "As", "As", "As", "Al", "Al", "Al", "Al", "As", "As", "As", "As", "Al", "Al", "Al", "Al", "As", "As", "As", "As", "Al", "Al", "Al", "Al", "As", "As", "As", "As", "Al", "Al", "Al", "Al", "As", "As", "As", "As", "Pt", "Al", "Al", "Al", "Al", "Al", "Pt", "Pt", "Pt", "Pt", "Pt", "Pt", "Si", "Si", "Si", "Si", "Si", "Si", "Pt", "Pt", "Pt", "Pt", "Pt", "Pt", "Si", "Si", "Si", "Si", "Si", "Si", "Pt", "Pt", "Pt", "Pt", "Pt", "Pt", "Si", "Si", "Si", "Si", "Si", "Si", "Pt", "Pt", "Pt", "Pt", "Pt", "Pt", "Si", "Si", "Si", "Si", "Si", "Si"], "cartesian_positions_angstrom": [[0.274, 1.42, -17.718], [-2.388, 4.123, -17.572], [0.463, 4.348, -17.632], [-5.09, 6.783, -17.505], [-4.894, 9.639, -17.551], [-2.264, 7.038, -17.36], [2.627, 3.888, -16.685], [-0.063, 6.675, -16.531], [-2.749, 9.347, -16.403], [-0.757, 3.465, -15.681], [-6.102, 8.836, -15.556], [-3.528, 6.237, -15.358], [-0.346, 1.244, -14.956], [0.866, 5.043, -14.907], [-4.55, 10.438, -14.806], [-2.954, 3.96, -14.728], [-5.763, 6.75, -14.592], [-1.892, 7.823, -14.55], [1.229, 2.861, -13.798], [-1.226, 5.547, -13.7], [-4.007, 8.086, -13.2], [-1.975, 2.224, -13.131], [-7.535, 7.7, -12.924], [-0.348, 8.233, -12.667], [0.125, 1.899, -11.593], [-0.1, 6.056, -11.402], [-4.034, 6.213, -11.354], [-3.99, 9.889, -11.356], [2.016, 5.998, -10.021], [-5.977, 10.014, -9.934], [-1.996, 10.023, -9.918], [-2.072, 6.067, -9.895], [-2.0, 3.987, -8.585], [2.016, 4.02, -8.571], [-6.051, 8.025, -8.509], [-1.994, 8.042, -8.468], [-0.003, 4.013, -7.127], [-3.993, 3.996, -7.089], [4.005, 4.023, -7.087], [-4.024, 8.035, -7.087], [-0.002, 2.02, -5.691], [0.003, 6.002, -5.689], [-4.007, 6.015, -5.687], [-4.022, 10.042, -5.679], [-2.007, 10.034, -4.257], [2.007, 2.007, -4.257], [-2.007, 2.007, -4.257], [-2.007, 6.021, -4.257], [-6.021, 8.028, -2.838], [2.007, 4.014, -2.838], [-2.007, 4.014, -2.838], [-2.007, 8.028, -2.838], [0.0, 8.028, -1.419], [-4.014, 8.028, -1.419], [0.0, 0.0, -1.419], [0.0, 4.014, -1.419], [-4.014, 6.021, 0.0], [-4.014, 10.034, 0.0], [0.0, 2.007, 0.0], [0.0, 6.021, 0.0], [-2.007, 2.007, 1.419], [-2.007, 6.021, 1.419], [-2.007, 10.034, 1.419], [2.007, 2.007, 1.419], [-2.007, 4.014, 2.838], [-2.007, 8.028, 2.838], [-6.021, 8.028, 2.838], [2.007, 4.014, 2.838], [0.0, 0.0, 4.257], [0.0, 4.014, 4.257], [-4.014, 4.014, 4.257], [-4.014, 8.028, 4.257], [0.002, 1.989, 5.661], [0.01, 6.033, 5.648], [-4.088, 6.024, 5.736], [-3.979, 10.035, 5.721], [-2.011, 5.954, 7.017], [2.002, 2.07, 7.058], [-2.004, 2.017, 7.075], [-2.043, 10.048, 7.256], [-1.763, 4.005, 8.465], [1.946, 4.044, 8.506], [-1.876, 7.757, 8.687], [-6.0, 8.392, 8.862], [-2.282, 10.04, 9.69], [-3.694, 3.69, 9.862], [-0.18, 0.515, 9.995], [0.118, 4.001, 10.247], [-4.607, 9.355, 10.737], [-2.158, 6.544, 10.854], [0.145, 6.03, 11.728], [-0.879, 2.179, 11.795], [-6.349, 7.536, 11.966], [-2.529, 8.731, 12.006], [2.819, 3.419, 11.989], [-3.67, 4.912, 11.995], [-1.42, 4.388, 12.578], [1.266, 1.77, 12.639], [-4.16, 7.144, 12.707], [1.683, 5.179, 13.566], [-3.734, 10.549, 13.718], [-1.002, 7.839, 13.72], [-0.622, 5.655, 14.561], [-3.34, 8.391, 14.691], [1.994, 3.022, 14.671], [-6.241, 8.204, 14.728], [-0.878, 2.834, 14.675], [-3.542, 5.53, 14.768], [-3.026, 3.251, 15.567], [-5.702, 5.954, 15.626], [-0.39, 0.612, 15.584], [-2.14, 6.428, 16.514], [-4.864, 9.13, 16.523], [0.474, 3.76, 16.506], [0.121, 5.925, 17.412], [-2.551, 8.585, 17.439], [2.786, 3.26, 17.442], [-3.692, 4.769, 17.54], [-6.379, 7.456, 17.54], [-1.043, 2.108, 17.556], [-1.53, 4.379, 18.451], [-4.219, 7.048, 18.428], [1.12, 1.74, 18.452], [-1.054, 7.908, 19.356], [-3.77, 10.624, 19.355], [1.609, 5.266, 19.394], [-0.672, 5.754, 20.267], [-3.358, 8.454, 20.208], [1.997, 3.102, 20.294], [-3.526, 5.557, 20.348], [-6.241, 8.265, 20.329], [-0.854, 2.896, 20.439], [-3.03, 3.238, 21.32], [-5.693, 5.962, 21.219], [-0.362, 0.63, 21.331], [-2.166, 6.389, 22.215], [-4.866, 9.149, 22.149], [0.464, 3.767, 22.294]]}, "structure_relaxed_in_r2scan": {"lattice_angstrom": [[4.014, 4.014, 0.0], [-8.028, 8.028, 0.0], [1.118, -4.931, 40.602]], "species": ["Pt", "Pt", "Pt", "Pt", "Pt", "Pt", "Si", "Si", "Si", "Si", "Si", "Si", "Pt", "Pt", "Pt", "Pt", "Pt", "Pt", "Al", "Al", "Al", "Al", "Al", "Al", "As", "As", "As", "As", "Al", "Al", "Al", "Al", "As", "As", "As", "As", "Al", "Al", "Al", "Al", "As", "As", "As", "As", "Al", "Al", "Al", "Al", "As", "As", "As", "As", "Al", "Al", "Al", "Al", "As", "As", "As", "As", "Al", "Al", "Al", "Al", "As", "As", "As", "As", "Al", "Al", "Al", "Al", "As", "As", "As", "As", "Al", "Al", "Al", "Al", "As", "As", "As", "As", "Pt", "Al", "Al", "Al", "Al", "Al", "Pt", "Pt", "Pt", "Pt", "Pt", "Pt", "Si", "Si", "Si", "Si", "Si", "Si", "Pt", "Pt", "Pt", "Pt", "Pt", "Pt", "Si", "Si", "Si", "Si", "Si", "Si", "Pt", "Pt", "Pt", "Pt", "Pt", "Pt", "Si", "Si", "Si", "Si", "Si", "Si", "Pt", "Pt", "Pt", "Pt", "Pt", "Pt", "Si", "Si", "Si", "Si", "Si", "Si"], "cartesian_positions_angstrom": [[0.342, 1.441, -17.68], [-2.357, 4.174, -17.554], [0.529, 4.397, -17.602], [-5.05, 6.821, -17.485], [-4.815, 9.69, -17.52], [-2.22, 7.111, -17.345], [2.66, 3.936, -16.664], [-0.024, 6.71, -16.548], [-2.696, 9.391, -16.353], [-0.771, 3.552, -15.664], [-6.168, 8.963, -15.566], [-3.549, 6.294, -15.399], [-0.406, 1.346, -14.956], [0.792, 5.138, -14.879], [-4.57, 10.542, -14.838], [-2.981, 4.032, -14.737], [-5.773, 6.887, -14.623], [-1.928, 7.849, -14.489], [1.213, 2.956, -13.803], [-1.29, 5.559, -13.661], [-3.987, 7.919, -13.079], [-1.982, 2.3, -13.146], [-7.524, 7.692, -12.906], [-0.315, 8.172, -12.631], [0.128, 1.889, -11.616], [-0.112, 6.021, -11.369], [-4.032, 6.136, -11.283], [-3.99, 9.834, -11.381], [2.026, 5.952, -10.036], [-5.97, 9.986, -9.954], [-2.029, 9.985, -9.909], [-2.055, 6.038, -9.854], [-1.993, 3.942, -8.576], [2.023, 3.986, -8.572], [-6.05, 8.004, -8.511], [-2.004, 8.021, -8.439], [0.006, 3.988, -7.135], [-3.987, 3.975, -7.091], [4.005, 4.009, -7.095], [-4.036, 8.018, -7.08], [-0.001, 2.004, -5.684], [0.004, 5.983, -5.685], [-4.008, 5.998, -5.68], [-4.024, 10.032, -5.673], [-2.007, 10.034, -4.257], [2.007, 2.007, -4.257], [-2.007, 2.007, -4.257], [-2.007, 6.021, -4.257], [-6.021, 8.028, -2.838], [2.007, 4.014, -2.838], [-2.007, 4.014, -2.838], [-2.007, 8.028, -2.838], [0.0, 8.028, -1.419], [-4.014, 8.028, -1.419], [0.0, 0.0, -1.419], [0.0, 4.014, -1.419], [-4.014, 6.021, 0.0], [-4.014, 10.034, 0.0], [0.0, 2.007, 0.0], [0.0, 6.021, 0.0], [-2.007, 2.007, 1.419], [-2.007, 6.021, 1.419], [-2.007, 10.034, 1.419], [2.007, 2.007, 1.419], [-2.007, 4.014, 2.838], [-2.007, 8.028, 2.838], [-6.021, 8.028, 2.838], [2.007, 4.014, 2.838], [0.0, 0.0, 4.257], [0.0, 4.014, 4.257], [-4.014, 4.014, 4.257], [-4.014, 8.028, 4.257], [-0.003, 1.989, 5.647], [-0.0, 6.029, 5.641], [-4.093, 6.025, 5.731], [-3.974, 10.039, 5.712], [-2.023, 5.963, 7.026], [2.002, 2.061, 7.048], [-2.009, 1.981, 7.069], [-2.046, 10.064, 7.273], [-1.781, 3.978, 8.428], [1.94, 4.021, 8.504], [-1.871, 7.789, 8.662], [-5.99, 8.372, 8.83], [-2.335, 10.062, 9.741], [-3.705, 3.685, 9.844], [-0.164, 0.469, 9.987], [0.06, 3.976, 10.172], [-4.636, 9.294, 10.766], [-2.153, 6.506, 10.836], [0.162, 5.972, 11.661], [-0.823, 2.164, 11.803], [-6.295, 7.49, 12.023], [-2.526, 8.68, 12.023], [2.842, 3.401, 12.011], [-3.644, 4.879, 11.996], [-1.398, 4.373, 12.572], [1.3, 1.734, 12.657], [-4.118, 7.096, 12.75], [1.681, 5.206, 13.525], [-3.718, 10.554, 13.719], [-1.003, 7.866, 13.727], [-0.596, 5.674, 14.527], [-3.313, 8.42, 14.711], [2.02, 3.058, 14.66], [-6.241, 8.224, 14.738], [-0.877, 2.844, 14.647], [-3.544, 5.546, 14.758], [-3.02, 3.263, 15.552], [-5.69, 5.973, 15.649], [-0.382, 0.632, 15.59], [-2.119, 6.436, 16.466], [-4.852, 9.138, 16.516], [0.488, 3.772, 16.466], [0.131, 5.923, 17.381], [-2.546, 8.573, 17.44], [2.784, 3.261, 17.419], [-3.674, 4.788, 17.5], [-6.363, 7.476, 17.513], [-1.034, 2.136, 17.492], [-1.521, 4.403, 18.435], [-4.213, 7.056, 18.427], [1.118, 1.765, 18.436], [-1.047, 7.921, 19.306], [-3.771, 10.646, 19.303], [1.625, 5.284, 19.318], [-0.654, 5.774, 20.245], [-3.354, 8.488, 20.191], [2.001, 3.14, 20.267], [-3.537, 5.57, 20.302], [-6.271, 8.293, 20.283], [-0.861, 2.919, 20.372], [-3.019, 3.25, 21.275], [-5.694, 5.983, 21.183], [-0.367, 0.666, 21.306], [-2.136, 6.373, 22.145], [-4.835, 9.152, 22.078], [0.485, 3.761, 22.219]]}}, {"contact_face": "(001)", "contact_strains_percent": [1.1, -5.7], "area_angstrom2": 96.7, "formula": "Al48As42Pt50Si38", "electron_barrier_eV": 1.09, "hole_barrier_eV": 0.9, "interface_energy_J_per_m2": 0.49, "rough_electron_barriers_at_the_semiconductors_upper_and_lower_faces_from_the_field_in_its_middle_eV": [1.14, 1.04], "k_mesh": [6, 2, 1], "largest_force_eV_per_angstrom": 0.097, "relaxation_settled": true, "thickest_mixed_layer_angstrom": 0.0, "contact_atoms": 88, "contact_atoms_over_3.6_angstrom_from_the_semiconductors": 53, "structure_from_the_learned_potential": {"lattice_angstrom": [[4.014, 4.014, 0.0], [-12.041, 12.041, 0.0], [-1.732, -2.168, 35.348]], "species": ["Pt", "Pt", "Pt", "Pt", "Pt", "Si", "Si", "Si", "Si", "Si", "Si", "Si", "Pt", "Si", "Si", "Pt", "Pt", "Pt", "Pt", "Pt", "Pt", "Pt", "Pt", "Pt", "Al", "Al", "Al", "Al", "Al", "Al", "As", "As", "As", "As", "As", "As", "Al", "Al", "Al", "Al", "Al", "Al", "As", "As", "As", "As", "As", "As", "Al", "Al", "Al", "Al", "Al", "Al", "As", "As", "As", "As", "As", "As", "Al", "Al", "Al", "Al", "Al", "Al", "As", "As", "As", "As", "As", "As", "Al", "Al", "Al", "Al", "Al", "Al", "As", "As", "As", "As", "As", "As", "Al", "Al", "Al", "Al", "Al", "Al", "As", "As", "As", "As", "As", "As", "Al", "Al", "Al", "Al", "Al", "Al", "As", "As", "As", "As", "As", "As", "Al", "Al", "Al", "Al", "Al", "Al", "Pt", "Pt", "Pt", "Pt", "Pt", "Pt", "Pt", "Pt", "Pt", "Pt", "Si", "Si", "Si", "Si", "Si", "Si", "Si", "Si", "Si", "Pt", "Pt", "Pt", "Pt", "Pt", "Pt", "Pt", "Pt", "Pt", "Pt", "Si", "Si", "Si", "Si", "Si", "Si", "Si", "Si", "Si", "Si", "Pt", "Pt", "Pt", "Pt", "Pt", "Pt", "Pt", "Pt", "Pt", "Pt", "Si", "Si", "Si", "Si", "Si", "Si", "Si", "Si", "Si", "Si", "Pt", "Pt", "Pt", "Pt", "Pt"], "cartesian_positions_angstrom": [[-7.498, 9.926, -14.438], [-2.774, 5.106, -14.296], [-0.212, 2.604, -14.29], [-5.067, 7.541, -14.282], [-9.934, 12.474, -14.276], [-3.621, 11.446, -13.589], [3.608, 4.23, -13.503], [-1.236, 8.966, -13.45], [-6.126, 13.813, -13.415], [-1.439, 6.447, -12.615], [1.044, 4.07, -12.58], [-6.235, 11.222, -12.608], [0.877, 6.372, -12.22], [-4.201, 8.345, -12.182], [-9.057, 13.2, -12.153], [-8.596, 10.88, -12.006], [-6.514, 8.846, -11.998], [-1.22, 4.219, -11.874], [-3.764, 6.062, -11.83], [0.568, 1.774, -11.66], [-4.223, 10.555, -11.445], [3.052, 3.373, -11.279], [-6.863, 13.118, -11.253], [-2.045, 8.379, -11.223], [-10.563, 11.472, -10.568], [-5.874, 6.767, -10.486], [-1.623, 2.075, -10.283], [-2.192, 5.855, -9.931], [-6.163, 9.902, -9.768], [1.701, 2.088, -9.511], [-6.134, 12.134, -8.794], [-1.992, 7.95, -8.628], [-1.959, 3.88, -8.546], [2.071, 4.242, -8.526], [-10.044, 12.097, -8.291], [-5.992, 7.938, -8.357], [-4.14, 12.028, -7.204], [-0.008, 8.002, -7.177], [-0.004, 4.071, -7.099], [-7.928, 12.022, -7.105], [-3.934, 8.009, -7.084], [3.985, 4.034, -6.984], [-8.032, 10.0, -5.708], [-8.029, 14.026, -5.664], [-3.994, 5.979, -5.698], [-4.026, 10.046, -5.703], [0.001, 2.065, -5.659], [-0.0, 6.048, -5.681], [-6.021, 6.021, -4.257], [-6.021, 10.034, -4.257], [-2.007, 2.007, -4.257], [-2.007, 6.021, -4.257], [-10.034, 10.034, -4.257], [2.007, 2.007, -4.257], [-6.021, 8.028, -2.838], [-6.021, 12.041, -2.838], [-2.007, 4.014, -2.838], [-2.007, 8.028, -2.838], [-10.034, 12.041, -2.838], [2.007, 4.014, -2.838], [-4.014, 4.014, -1.419], [-4.014, 8.028, -1.419], [0.0, 0.0, -1.419], [0.0, 4.014, -1.419], [-8.028, 8.028, -1.419], [-8.028, 12.041, -1.419], [-4.014, 6.021, 0.0], [-4.014, 10.034, 0.0], [0.0, 2.007, 0.0], [0.0, 6.021, 0.0], [-8.028, 10.034, 0.0], [-8.028, 14.048, 0.0], [-2.007, 2.007, 1.419], [-2.007, 6.021, 1.419], [-10.034, 10.034, 1.419], [2.007, 2.007, 1.419], [-6.021, 6.021, 1.419], [-6.021, 10.034, 1.419], [-2.007, 4.014, 2.838], [-2.007, 8.028, 2.838], [-10.034, 12.041, 2.838], [2.007, 4.014, 2.838], [-6.021, 8.028, 2.838], [-6.021, 12.041, 2.838], [0.0, 0.0, 4.257], [0.0, 4.014, 4.257], [-8.028, 8.028, 4.257], [-8.028, 12.041, 4.257], [-4.014, 4.014, 4.257], [-4.014, 8.028, 4.257], [-0.03, 2.002, 5.712], [0.021, 6.005, 5.701], [-7.972, 10.034, 5.657], [-8.056, 14.046, 5.662], [-4.056, 6.039, 5.689], [-3.992, 10.039, 5.688], [-6.005, 14.02, 6.975], [1.99, 2.104, 7.111], [-5.975, 10.004, 7.112], [-2.027, 6.108, 7.069], [-6.04, 6.022, 7.18], [1.999, 5.904, 7.208], [-9.973, 12.019, 8.296], [-2.099, 4.055, 8.361], [-5.773, 12.11, 8.519], [-6.115, 8.06, 8.576], [-2.068, 8.041, 8.597], [2.106, 3.903, 8.786], [-7.929, 11.658, 9.473], [-0.127, 3.952, 9.762], [-4.135, 8.024, 10.03], [-7.934, 8.28, 10.336], [-3.308, 4.22, 10.478], [-10.575, 11.481, 10.579], [-1.701, 8.074, 11.159], [3.1, 3.196, 11.227], [-6.555, 12.99, 11.19], [0.469, 5.883, 11.473], [-3.725, 10.123, 11.592], [-8.214, 10.574, 11.659], [0.902, 1.46, 11.984], [-4.015, 6.284, 11.818], [-5.948, 8.442, 11.962], [-1.186, 3.603, 11.987], [-8.793, 13.042, 12.1], [-1.769, 5.946, 12.173], [-5.841, 10.846, 12.39], [1.199, 3.852, 12.571], [-1.132, 8.754, 13.37], [3.808, 3.941, 13.384], [-5.765, 13.642, 13.393], [1.451, 6.473, 13.573], [-7.216, 7.254, 13.578], [-9.536, 12.143, 14.2], [-7.238, 9.791, 14.27], [-2.478, 5.021, 14.287], [-0.062, 2.583, 14.409], [-4.786, 7.332, 14.396], [-5.207, 11.778, 14.879], [-7.61, 14.243, 14.93], [2.003, 4.532, 14.935], [-0.406, 7.011, 15.016], [-2.777, 9.367, 15.025], [-7.678, 11.746, 15.629], [1.967, 2.039, 15.614], [-0.543, 4.542, 15.692], [-2.854, 6.916, 15.705], [-5.27, 9.297, 15.623], [-7.961, 9.042, 16.525], [-10.359, 11.449, 16.527], [-0.754, 1.828, 16.605], [-3.15, 4.217, 16.607], [-5.534, 6.643, 16.593], [-6.45, 12.994, 17.312], [3.147, 3.376, 17.366], [0.77, 5.699, 17.385], [-1.595, 8.117, 17.441], [-4.043, 10.564, 17.325], [-8.439, 10.961, 17.938], [1.222, 1.312, 17.939], [-1.274, 3.718, 18.052], [-3.628, 6.146, 17.99], [-6.069, 8.58, 17.973], [-5.964, 11.068, 18.72], [-8.352, 13.492, 18.734], [1.237, 3.813, 18.838], [-1.129, 6.173, 18.849], [-3.55, 8.652, 18.746], [-9.76, 9.758, 19.656], [-0.019, 0.139, 19.661], [-2.521, 2.42, 19.759], [-4.868, 4.905, 19.712], [-7.259, 7.287, 19.648], [-7.288, 9.83, 20.383], [-9.569, 12.231, 20.34], [-0.072, 2.502, 20.393], [-2.478, 4.885, 20.43], [-4.789, 7.405, 20.337]]}, "structure_relaxed_in_r2scan": {"lattice_angstrom": [[4.014, 4.014, 0.0], [-12.041, 12.041, 0.0], [-1.692, -2.193, 35.274]], "species": ["Pt", "Pt", "Pt", "Pt", "Pt", "Si", "Si", "Si", "Si", "Si", "Si", "Si", "Pt", "Si", "Si", "Pt", "Pt", "Pt", "Pt", "Pt", "Pt", "Pt", "Pt", "Pt", "Al", "Al", "Al", "Al", "Al", "Al", "As", "As", "As", "As", "As", "As", "Al", "Al", "Al", "Al", "Al", "Al", "As", "As", "As", "As", "As", "As", "Al", "Al", "Al", "Al", "Al", "Al", "As", "As", "As", "As", "As", "As", "Al", "Al", "Al", "Al", "Al", "Al", "As", "As", "As", "As", "As", "As", "Al", "Al", "Al", "Al", "Al", "Al", "As", "As", "As", "As", "As", "As", "Al", "Al", "Al", "Al", "Al", "Al", "As", "As", "As", "As", "As", "As", "Al", "Al", "Al", "Al", "Al", "Al", "As", "As", "As", "As", "As", "As", "Al", "Al", "Al", "Al", "Al", "Al", "Pt", "Pt", "Pt", "Pt", "Pt", "Pt", "Pt", "Pt", "Pt", "Pt", "Si", "Si", "Si", "Si", "Si", "Si", "Si", "Si", "Si", "Pt", "Pt", "Pt", "Pt", "Pt", "Pt", "Pt", "Pt", "Pt", "Pt", "Si", "Si", "Si", "Si", "Si", "Si", "Si", "Si", "Si", "Si", "Pt", "Pt", "Pt", "Pt", "Pt", "Pt", "Pt", "Pt", "Pt", "Pt", "Si", "Si", "Si", "Si", "Si", "Si", "Si", "Si", "Si", "Si", "Pt", "Pt", "Pt", "Pt", "Pt"], "cartesian_positions_angstrom": [[-7.531, 9.93, -14.39], [-2.814, 5.126, -14.295], [-0.242, 2.61, -14.29], [-5.041, 7.512, -14.236], [-9.987, 12.511, -14.229], [-3.692, 11.495, -13.624], [3.551, 4.244, -13.527], [-1.268, 8.971, -13.444], [-6.121, 13.882, -13.39], [-1.443, 6.433, -12.57], [1.027, 4.092, -12.56], [-6.25, 11.236, -12.612], [0.842, 6.368, -12.198], [-4.236, 8.293, -12.105], [-9.05, 13.175, -12.112], [-8.604, 10.876, -11.933], [-6.516, 8.83, -11.993], [-1.268, 4.163, -11.96], [-3.78, 6.018, -11.77], [0.6, 1.737, -11.673], [-4.225, 10.532, -11.493], [3.015, 3.4, -11.302], [-6.878, 13.118, -11.265], [-2.053, 8.334, -11.237], [-10.588, 11.442, -10.51], [-5.915, 6.731, -10.448], [-1.654, 2.067, -10.284], [-2.191, 5.891, -9.886], [-6.169, 9.901, -9.773], [1.767, 2.081, -9.515], [-6.098, 12.133, -8.795], [-1.964, 7.958, -8.599], [-1.928, 3.878, -8.565], [2.059, 4.255, -8.522], [-10.039, 12.108, -8.267], [-5.996, 7.949, -8.351], [-4.133, 12.022, -7.192], [0.024, 7.998, -7.179], [0.002, 4.074, -7.098], [-7.905, 12.016, -7.115], [-3.927, 8.01, -7.088], [3.978, 4.046, -6.985], [-8.03, 10.001, -5.704], [-8.026, 14.025, -5.668], [-3.99, 5.98, -5.698], [-4.026, 10.042, -5.698], [0.0, 2.071, -5.651], [0.005, 6.051, -5.676], [-6.021, 6.021, -4.257], [-6.021, 10.034, -4.257], [-2.007, 2.007, -4.257], [-2.007, 6.021, -4.257], [-10.034, 10.034, -4.257], [2.007, 2.007, -4.257], [-6.021, 8.028, -2.838], [-6.021, 12.041, -2.838], [-2.007, 4.014, -2.838], [-2.007, 8.028, -2.838], [-10.034, 12.041, -2.838], [2.007, 4.014, -2.838], [-4.014, 4.014, -1.419], [-4.014, 8.028, -1.419], [0.0, 0.0, -1.419], [0.0, 4.014, -1.419], [-8.028, 8.028, -1.419], [-8.028, 12.041, -1.419], [-4.014, 6.021, 0.0], [-4.014, 10.034, 0.0], [0.0, 2.007, 0.0], [0.0, 6.021, 0.0], [-8.028, 10.034, 0.0], [-8.028, 14.048, 0.0], [-2.007, 2.007, 1.419], [-2.007, 6.021, 1.419], [-10.034, 10.034, 1.419], [2.007, 2.007, 1.419], [-6.021, 6.021, 1.419], [-6.021, 10.034, 1.419], [-2.007, 4.014, 2.838], [-2.007, 8.028, 2.838], [-10.034, 12.041, 2.838], [2.007, 4.014, 2.838], [-6.021, 8.028, 2.838], [-6.021, 12.041, 2.838], [0.0, 0.0, 4.257], [0.0, 4.014, 4.257], [-8.028, 8.028, 4.257], [-8.028, 12.041, 4.257], [-4.014, 4.014, 4.257], [-4.014, 8.028, 4.257], [-0.031, 2.003, 5.71], [0.006, 6.003, 5.694], [-7.964, 10.034, 5.656], [-8.051, 14.047, 5.672], [-4.053, 6.039, 5.687], [-3.996, 10.041, 5.684], [-5.988, 14.001, 6.99], [1.987, 2.119, 7.124], [-5.971, 10.002, 7.13], [-2.029, 6.096, 7.085], [-6.044, 6.032, 7.179], [1.98, 5.906, 7.19], [-9.967, 12.02, 8.285], [-2.094, 4.029, 8.372], [-5.747, 12.095, 8.55], [-6.13, 8.067, 8.587], [-2.08, 8.049, 8.568], [2.101, 3.94, 8.792], [-7.932, 11.716, 9.48], [-0.126, 3.812, 9.772], [-4.125, 7.972, 10.01], [-7.908, 8.228, 10.395], [-3.349, 4.264, 10.452], [-10.595, 11.473, 10.548], [-1.716, 8.084, 11.168], [3.096, 3.24, 11.262], [-6.486, 12.94, 11.237], [0.493, 5.884, 11.487], [-3.741, 10.08, 11.64], [-8.274, 10.657, 11.686], [0.894, 1.483, 11.908], [-4.007, 6.287, 11.81], [-5.95, 8.442, 12.011], [-1.196, 3.62, 11.988], [-8.802, 13.092, 12.071], [-1.773, 5.937, 12.11], [-5.825, 10.841, 12.434], [1.194, 3.851, 12.589], [-1.132, 8.78, 13.347], [3.862, 4.0, 13.389], [-5.758, 13.661, 13.43], [1.463, 6.465, 13.587], [-7.235, 7.243, 13.581], [-9.548, 12.162, 14.169], [-7.224, 9.78, 14.271], [-2.485, 5.039, 14.262], [-0.06, 2.573, 14.371], [-4.766, 7.322, 14.435], [-5.22, 11.794, 14.864], [-7.612, 14.255, 14.905], [2.027, 4.508, 14.901], [-0.421, 7.028, 14.955], [-2.77, 9.374, 14.973], [-7.69, 11.742, 15.61], [1.951, 2.031, 15.584], [-0.552, 4.533, 15.66], [-2.844, 6.905, 15.695], [-5.284, 9.272, 15.645], [-7.971, 9.03, 16.527], [-10.363, 11.442, 16.517], [-0.746, 1.839, 16.578], [-3.158, 4.207, 16.564], [-5.551, 6.635, 16.626], [-6.458, 12.99, 17.313], [3.136, 3.386, 17.338], [0.806, 5.696, 17.329], [-1.606, 8.143, 17.409], [-4.04, 10.544, 17.304], [-8.446, 10.951, 17.9], [1.212, 1.318, 17.895], [-1.274, 3.733, 18.004], [-3.593, 6.108, 17.978], [-6.095, 8.59, 17.986], [-5.959, 11.068, 18.685], [-8.372, 13.508, 18.7], [1.217, 3.806, 18.783], [-1.116, 6.17, 18.775], [-3.555, 8.634, 18.727], [-9.791, 9.733, 19.641], [0.002, 0.162, 19.628], [-2.532, 2.389, 19.682], [-4.832, 4.902, 19.682], [-7.26, 7.24, 19.642], [-7.357, 9.887, 20.344], [-9.551, 12.218, 20.31], [-0.113, 2.548, 20.378], [-2.416, 4.845, 20.437], [-4.787, 7.403, 20.316]]}}, {"contact_face": "(001)", "contact_strains_percent": [4.7, 1.1], "area_angstrom2": 64.4, "formula": "Al37As32Pt32Si24", "electron_barrier_eV": 0.82, "hole_barrier_eV": 1.17, "interface_energy_J_per_m2": 0.58, "depth_of_the_deepest_atom_whose_bonding_differs_from_the_bulks_angstrom": 4.3, "k_mesh": [6, 2, 1], "largest_force_eV_per_angstrom": 0.085, "relaxation_settled": true, "thickest_mixed_layer_angstrom": 1.4, "contact_atoms": 56, "contact_atoms_over_3.6_angstrom_from_the_semiconductors": 30, "structure_from_the_learned_potential": {"lattice_angstrom": [[4.014, 4.014, 0.0], [-8.028, 8.028, 0.0], [1.757, 1.885, 37.706]], "species": ["Pt", "Pt", "Pt", "Si", "Si", "Si", "Si", "Si", "Si", "Pt", "Pt", "Pt", "Pt", "Pt", "Pt", "Al", "Al", "Al", "Al", "Pt", "As", "As", "As", "As", "Al", "Al", "Al", "Al", "As", "As", "As", "As", "Al", "Al", "Al", "Al", "As", "As", "As", "As", "Al", "Al", "Al", "Al", "As", "As", "As", "As", "Al", "Al", "Al", "Al", "As", "As", "As", "As", "Al", "Al", "Al", "Al", "As", "As", "As", "As", "Al", "Al", "Al", "Al", "As", "As", "As", "As", "Al", "Al", "Al", "Al", "As", "As", "As", "As", "Pt", "Al", "Al", "Al", "Al", "Al", "Pt", "Pt", "Pt", "Pt", "Pt", "Pt", "Si", "Si", "Si", "Si", "Si", "Si", "Pt", "Pt", "Pt", "Pt", "Pt", "Pt", "Si", "Si", "Si", "Si", "Si", "Si", "Pt", "Pt", "Pt", "Pt", "Pt", "Pt", "Si", "Si", "Si", "Si", "Si", "Si", "Pt", "Pt", "Pt"], "cartesian_positions_angstrom": [[1.504, 1.463, -14.194], [-3.844, 6.803, -14.196], [-1.22, 4.121, -14.188], [-4.079, 4.287, -13.513], [-6.747, 7.049, -13.418], [-1.397, 1.651, -13.418], [2.589, 2.897, -12.526], [-2.791, 8.267, -12.442], [-0.134, 5.363, -12.366], [-5.183, 8.254, -12.053], [-2.636, 5.486, -11.978], [0.138, 2.822, -11.97], [-0.712, 7.534, -11.295], [1.91, 4.94, -11.243], [-3.473, 10.361, -11.203], [-4.942, 6.073, -10.698], [-2.033, 3.369, -10.697], [1.764, 2.07, -10.128], [-2.31, 6.21, -9.632], [-4.1, 8.079, -9.391], [-6.626, 7.855, -9.201], [-1.614, 8.408, -8.848], [1.91, 4.086, -8.705], [-1.972, 4.156, -8.379], [3.873, 3.996, -7.236], [0.076, 4.017, -7.121], [-3.983, 3.982, -7.048], [-4.071, 8.005, -7.057], [0.018, 1.969, -5.734], [-0.0, 5.999, -5.659], [-4.022, 6.014, -5.665], [-4.02, 10.049, -5.72], [-2.007, 10.034, -4.257], [2.007, 2.007, -4.257], [-2.007, 2.007, -4.257], [-2.007, 6.021, -4.257], [-6.021, 8.028, -2.838], [2.007, 4.014, -2.838], [-2.007, 4.014, -2.838], [-2.007, 8.028, -2.838], [0.0, 8.028, -1.419], [-4.014, 8.028, -1.419], [0.0, 0.0, -1.419], [0.0, 4.014, -1.419], [-4.014, 6.021, 0.0], [-4.014, 10.034, 0.0], [0.0, 2.007, 0.0], [0.0, 6.021, 0.0], [-2.007, 2.007, 1.419], [-2.007, 6.021, 1.419], [-2.007, 10.034, 1.419], [2.007, 2.007, 1.419], [-2.007, 4.014, 2.838], [-2.007, 8.028, 2.838], [-6.021, 8.028, 2.838], [2.007, 4.014, 2.838], [0.0, 0.0, 4.257], [0.0, 4.014, 4.257], [-4.014, 4.014, 4.257], [-4.014, 8.028, 4.257], [-0.017, 2.008, 5.687], [0.001, 6.017, 5.693], [-3.997, 6.016, 5.677], [-4.012, 10.041, 5.687], [-5.999, 6.026, 7.081], [1.993, 2.022, 7.085], [-2.004, 6.018, 7.106], [1.998, 6.001, 7.115], [-5.989, 8.046, 8.488], [-2.027, 8.036, 8.519], [-2.026, 3.998, 8.548], [1.999, 4.0, 8.583], [-3.941, 11.936, 9.922], [-4.065, 4.099, 9.94], [-0.035, 3.886, 9.967], [-4.019, 8.15, 9.963], [-4.047, 6.139, 11.271], [0.064, 1.727, 11.518], [-3.881, 10.065, 11.501], [0.158, 6.518, 11.852], [-0.193, 4.076, 12.337], [-2.065, 5.815, 12.62], [2.114, 2.339, 12.858], [-4.959, 6.119, 13.56], [0.104, 0.551, 13.679], [-2.323, 3.253, 13.634], [-3.386, 10.007, 14.125], [-0.92, 7.496, 14.244], [1.759, 4.52, 14.368], [-5.716, 8.328, 14.817], [-2.941, 5.505, 14.958], [-0.392, 2.796, 15.015], [-3.016, 7.994, 15.388], [-0.341, 5.343, 15.453], [2.515, 2.607, 15.547], [-2.765, 10.744, 16.37], [-0.152, 8.06, 16.491], [2.535, 5.351, 16.535], [-4.386, 6.959, 17.103], [1.004, 1.584, 17.178], [-1.722, 4.275, 17.209], [-2.098, 8.673, 17.736], [3.355, 3.282, 17.747], [0.591, 5.974, 17.765], [-4.976, 8.875, 18.412], [0.332, 3.527, 18.408], [-2.348, 6.236, 18.403], [-5.058, 6.147, 19.386], [0.32, 0.793, 19.422], [-2.391, 3.455, 19.432], [-3.465, 9.934, 19.999], [1.882, 4.562, 19.978], [-0.817, 7.249, 20.004], [-5.773, 8.233, 20.703], [-0.44, 2.86, 20.693], [-3.141, 5.565, 20.699], [-2.897, 7.999, 21.295], [2.482, 2.649, 21.278], [-0.23, 5.296, 21.273], [-2.812, 10.728, 22.288], [2.509, 5.387, 22.291], [-0.148, 8.051, 22.293], [-4.398, 6.988, 22.978], [0.976, 1.628, 22.943], [-1.704, 4.233, 22.94]]}, "structure_relaxed_in_r2scan": {"lattice_angstrom": [[4.014, 4.014, 0.0], [-8.028, 8.028, 0.0], [1.716, 1.905, 37.666]], "species": ["Pt", "Pt", "Pt", "Si", "Si", "Si", "Si", "Si", "Si", "Pt", "Pt", "Pt", "Pt", "Pt", "Pt", "Al", "Al", "Al", "Al", "Pt", "As", "As", "As", "As", "Al", "Al", "Al", "Al", "As", "As", "As", "As", "Al", "Al", "Al", "Al", "As", "As", "As", "As", "Al", "Al", "Al", "Al", "As", "As", "As", "As", "Al", "Al", "Al", "Al", "As", "As", "As", "As", "Al", "Al", "Al", "Al", "As", "As", "As", "As", "Al", "Al", "Al", "Al", "As", "As", "As", "As", "Al", "Al", "Al", "Al", "As", "As", "As", "As", "Pt", "Al", "Al", "Al", "Al", "Al", "Pt", "Pt", "Pt", "Pt", "Pt", "Pt", "Si", "Si", "Si", "Si", "Si", "Si", "Pt", "Pt", "Pt", "Pt", "Pt", "Pt", "Si", "Si", "Si", "Si", "Si", "Si", "Pt", "Pt", "Pt", "Pt", "Pt", "Pt", "Si", "Si", "Si", "Si", "Si", "Si", "Pt", "Pt", "Pt"], "cartesian_positions_angstrom": [[1.525, 1.469, -14.221], [-3.784, 6.8, -14.183], [-1.182, 4.121, -14.188], [-4.034, 4.305, -13.558], [-6.706, 7.037, -13.409], [-1.37, 1.638, -13.424], [2.604, 2.85, -12.505], [-2.786, 8.276, -12.427], [-0.105, 5.315, -12.343], [-5.197, 8.267, -12.047], [-2.61, 5.431, -11.929], [0.134, 2.797, -11.948], [-0.678, 7.494, -11.396], [1.947, 4.888, -11.258], [-3.467, 10.363, -11.173], [-4.885, 6.086, -10.734], [-2.003, 3.319, -10.66], [1.759, 2.112, -10.086], [-2.305, 6.225, -9.614], [-4.122, 8.114, -9.356], [-6.627, 7.892, -9.163], [-1.614, 8.438, -8.916], [1.93, 4.107, -8.666], [-1.989, 4.159, -8.364], [3.882, 4.008, -7.215], [0.073, 4.019, -7.117], [-4.026, 3.989, -7.08], [-4.138, 7.99, -7.029], [0.015, 1.978, -5.711], [-0.006, 6.008, -5.66], [-4.027, 5.997, -5.653], [-4.024, 10.049, -5.709], [-2.007, 10.034, -4.257], [2.007, 2.007, -4.257], [-2.007, 2.007, -4.257], [-2.007, 6.021, -4.257], [-6.021, 8.028, -2.838], [2.007, 4.014, -2.838], [-2.007, 4.014, -2.838], [-2.007, 8.028, -2.838], [0.0, 8.028, -1.419], [-4.014, 8.028, -1.419], [0.0, 0.0, -1.419], [0.0, 4.014, -1.419], [-4.014, 6.021, 0.0], [-4.014, 10.034, 0.0], [0.0, 2.007, 0.0], [0.0, 6.021, 0.0], [-2.007, 2.007, 1.419], [-2.007, 6.021, 1.419], [-2.007, 10.034, 1.419], [2.007, 2.007, 1.419], [-2.007, 4.014, 2.838], [-2.007, 8.028, 2.838], [-6.021, 8.028, 2.838], [2.007, 4.014, 2.838], [0.0, 0.0, 4.257], [0.0, 4.014, 4.257], [-4.014, 4.014, 4.257], [-4.014, 8.028, 4.257], [-0.017, 2.007, 5.683], [-0.001, 6.014, 5.687], [-3.995, 6.013, 5.671], [-4.007, 10.038, 5.684], [-5.991, 6.01, 7.091], [1.996, 2.014, 7.089], [-2.004, 6.009, 7.113], [1.994, 5.994, 7.12], [-5.984, 8.033, 8.475], [-2.016, 8.019, 8.525], [-2.027, 3.988, 8.548], [2.002, 3.991, 8.578], [-3.935, 11.918, 9.921], [-4.052, 4.058, 9.976], [-0.033, 3.844, 9.964], [-4.019, 8.132, 9.969], [-4.048, 6.115, 11.264], [0.083, 1.699, 11.521], [-3.87, 10.047, 11.474], [0.178, 6.503, 11.905], [-0.182, 4.065, 12.323], [-2.059, 5.811, 12.612], [2.137, 2.351, 12.822], [-4.977, 6.14, 13.546], [0.105, 0.584, 13.721], [-2.321, 3.31, 13.651], [-3.399, 10.022, 14.121], [-0.95, 7.5, 14.29], [1.743, 4.484, 14.339], [-5.698, 8.303, 14.812], [-2.972, 5.507, 14.932], [-0.4, 2.786, 15.015], [-3.029, 8.016, 15.4], [-0.343, 5.366, 15.435], [2.48, 2.591, 15.526], [-2.766, 10.757, 16.378], [-0.14, 8.078, 16.512], [2.518, 5.352, 16.508], [-4.376, 6.96, 17.111], [0.982, 1.601, 17.19], [-1.71, 4.312, 17.21], [-2.101, 8.701, 17.724], [3.325, 3.309, 17.703], [0.595, 6.016, 17.74], [-4.999, 8.898, 18.4], [0.337, 3.56, 18.401], [-2.337, 6.261, 18.404], [-5.054, 6.144, 19.387], [0.316, 0.778, 19.411], [-2.375, 3.457, 19.422], [-3.494, 9.973, 19.968], [1.859, 4.611, 19.955], [-0.831, 7.284, 19.997], [-5.755, 8.225, 20.685], [-0.402, 2.847, 20.687], [-3.109, 5.551, 20.678], [-2.914, 8.018, 21.262], [2.456, 2.659, 21.238], [-0.238, 5.308, 21.244], [-2.818, 10.726, 22.246], [2.511, 5.406, 22.257], [-0.139, 8.068, 22.262], [-4.379, 7.004, 22.949], [1.009, 1.618, 22.95], [-1.68, 4.241, 22.92]]}}, {"contact_face": "(001)", "contact_strains_percent": [-0.6, -4.1], "area_angstrom2": 96.7, "formula": "Al49As42Pt50Si38", "electron_barrier_eV": 1.11, "hole_barrier_eV": 0.88, "interface_energy_J_per_m2": 0.53, "rough_electron_barriers_at_the_semiconductors_upper_and_lower_faces_from_the_field_in_its_middle_eV": [1.16, 1.06], "k_mesh": [4, 4, 1], "largest_force_eV_per_angstrom": 0.081, "relaxation_settled": true, "thickest_mixed_layer_angstrom": 1.7, "contact_atoms": 88, "contact_atoms_over_3.6_angstrom_from_the_semiconductors": 51, "structure_from_the_learned_potential": {"lattice_angstrom": [[4.014, 8.028, 0.0], [-8.028, 8.028, 0.0], [0.59, 2.116, 35.286]], "species": ["Pt", "Pt", "Pt", "Pt", "Pt", "Si", "Si", "Si", "Si", "Si", "Si", "Si", "Al", "Si", "Pt", "Pt", "Pt", "Pt", "Pt", "Pt", "Pt", "Pt", "Pt", "Al", "Al", "Pt", "Al", "Al", "Al", "As", "As", "As", "As", "As", "As", "Al", "Al", "Al", "Al", "Al", "Al", "As", "As", "As", "As", "As", "As", "Al", "Al", "Al", "Al", "Al", "Al", "As", "As", "As", "As", "As", "As", "Al", "Al", "Al", "Al", "Al", "Al", "As", "As", "As", "As", "As", "As", "Al", "Al", "Al", "Al", "Al", "Al", "As", "As", "As", "As", "As", "As", "Al", "Al", "Al", "Al", "Al", "Al", "As", "As", "As", "As", "As", "As", "Al", "Al", "Al", "Al", "Al", "Al", "As", "As", "As", "As", "As", "As", "Al", "Al", "Al", "Al", "Al", "Al", "Al", "Pt", "Pt", "Pt", "Pt", "Pt", "Pt", "Pt", "Pt", "Pt", "Pt", "Si", "Si", "Si", "Si", "Si", "Si", "Si", "Si", "Si", "Si", "Pt", "Pt", "Pt", "Pt", "Pt", "Pt", "Pt", "Pt", "Pt", "Pt", "Si", "Si", "Si", "Si", "Si", "Si", "Si", "Si", "Si", "Si", "Pt", "Pt", "Pt", "Pt", "Pt", "Pt", "Pt", "Pt", "Pt", "Pt", "Si", "Si", "Si", "Si", "Si", "Si", "Si", "Si", "Si", "Si", "Pt", "Pt", "Pt", "Pt", "Pt"], "cartesian_positions_angstrom": [[-2.501, 5.366, -14.033], [-4.912, 10.219, -14.062], [0.764, 7.042, -14.017], [-1.731, 11.831, -14.022], [-0.08, 0.554, -14.001], [0.72, 2.958, -13.142], [-4.044, 12.475, -13.105], [-4.849, 6.05, -13.09], [-1.758, 8.097, -12.84], [1.248, 9.524, -12.779], [-4.13, 8.562, -12.095], [1.438, 5.682, -12.119], [-1.585, 3.792, -11.972], [-3.455, 15.246, -12.046], [-0.887, 6.211, -11.777], [-1.022, 10.135, -11.768], [-6.418, 9.347, -11.758], [-3.851, 4.644, -11.505], [2.243, 7.837, -11.389], [-3.807, 10.757, -11.379], [-4.505, 13.445, -10.986], [0.632, 3.844, -10.95], [-5.387, 6.909, -10.899], [-2.094, 12.498, -10.52], [-0.188, 8.168, -10.448], [1.455, 10.295, -10.29], [-2.472, 5.932, -9.909], [-5.565, 10.301, -9.624], [-2.312, 9.955, -9.619], [2.031, 8.286, -8.843], [-5.871, 8.051, -8.636], [2.017, 4.457, -8.638], [-2.096, 3.944, -8.506], [-2.039, 7.873, -8.412], [-2.02, 11.898, -8.193], [-7.958, 8.074, -7.284], [0.019, 4.028, -7.197], [0.108, 7.981, -7.164], [-4.128, 12.086, -7.049], [-4.077, 8.026, -6.988], [-3.97, 3.952, -6.976], [0.015, 2.006, -5.758], [0.01, 6.001, -5.71], [0.019, 9.941, -5.659], [-4.007, 6.0, -5.633], [-4.039, 10.061, -5.644], [-4.038, 14.142, -5.719], [-2.007, 14.048, -4.257], [-6.021, 10.034, -4.257], [2.007, 6.021, -4.257], [-2.007, 2.007, -4.257], [-2.007, 6.021, -4.257], [-2.007, 10.034, -4.257], [-6.021, 8.028, -2.838], [2.007, 4.014, -2.838], [2.007, 8.028, -2.838], [-2.007, 4.014, -2.838], [-2.007, 8.028, -2.838], [-2.007, 12.041, -2.838], [-4.014, 4.014, -1.419], [-4.014, 8.028, -1.419], [-4.014, 12.041, -1.419], [0.0, 0.0, -1.419], [0.0, 4.014, -1.419], [0.0, 8.028, -1.419], [-4.014, 6.021, 0.0], [-4.014, 10.034, 0.0], [-4.014, 14.048, 0.0], [0.0, 2.007, 0.0], [0.0, 6.021, 0.0], [0.0, 10.034, 0.0], [2.007, 10.034, 1.419], [-2.007, 6.021, 1.419], [-2.007, 10.034, 1.419], [-6.021, 6.021, 1.419], [-6.021, 10.034, 1.419], [2.007, 6.021, 1.419], [-2.007, 4.014, 2.838], [-2.007, 8.028, 2.838], [-2.007, 12.041, 2.838], [-6.021, 8.028, 2.838], [2.007, 4.014, 2.838], [2.007, 8.028, 2.838], [0.0, 0.0, 4.257], [0.0, 4.014, 4.257], [0.0, 8.028, 4.257], [-4.014, 4.014, 4.257], [-4.014, 8.028, 4.257], [-4.014, 12.041, 4.257], [0.002, 2.037, 5.686], [0.005, 6.002, 5.708], [0.037, 10.039, 5.666], [-4.073, 6.016, 5.668], [-3.948, 10.05, 5.713], [-4.081, 14.021, 5.667], [-2.056, 5.978, 7.054], [-2.096, 14.027, 7.063], [-5.994, 10.142, 7.073], [-2.013, 2.091, 7.123], [-1.901, 10.081, 7.142], [2.003, 5.936, 7.185], [-6.014, 8.091, 8.346], [2.184, 8.03, 8.411], [-1.888, 7.983, 8.464], [-2.222, 4.061, 8.584], [-2.0, 12.09, 8.581], [-6.021, 11.991, 8.739], [-4.013, 8.16, 9.648], [0.193, 0.551, 9.843], [-0.194, 3.926, 10.004], [-4.277, 4.47, 10.417], [-3.554, 11.552, 10.435], [-1.422, 6.792, 10.602], [1.855, 7.62, 10.734], [-5.928, 11.62, 11.466], [-1.071, 2.032, 11.581], [-3.742, 6.664, 11.63], [-2.462, 13.439, 11.794], [-4.183, 9.473, 11.764], [-0.133, 8.554, 11.866], [0.582, 5.884, 11.913], [-2.007, 4.576, 11.924], [-1.602, 10.841, 12.043], [-4.061, 15.622, 12.118], [-5.745, 7.736, 12.32], [0.73, 10.7, 12.427], [-4.783, 13.382, 12.6], [-2.33, 8.452, 12.778], [0.11, 3.651, 12.851], [-5.424, 10.583, 13.623], [-3.102, 5.796, 13.806], [-0.761, 1.084, 13.822], [-2.229, 12.296, 13.829], [0.209, 7.387, 13.875], [2.532, 6.726, 14.587], [-6.37, 8.334, 14.585], [-3.11, 9.97, 14.613], [-0.698, 5.171, 14.672], [0.131, 11.534, 14.644], [-1.938, 7.544, 15.145], [-4.365, 12.325, 15.066], [1.304, 9.092, 15.276], [-5.113, 5.884, 15.274], [0.534, 2.755, 15.109], [1.392, 5.03, 15.936], [-1.031, 9.811, 15.922], [-3.411, 14.598, 15.898], [-1.844, 3.378, 15.922], [-4.302, 8.185, 15.872], [-1.172, 6.032, 16.944], [-3.592, 10.842, 16.879], [2.065, 7.591, 16.936], [-4.366, 4.389, 16.96], [-6.783, 9.211, 16.887], [-5.945, 11.504, 17.675], [-0.295, 8.304, 17.694], [-2.728, 13.097, 17.686], [-1.068, 1.897, 17.67], [-3.515, 6.708, 17.697], [0.9, 5.892, 18.294], [-1.534, 10.687, 18.263], [-3.91, 15.518, 18.261], [-2.297, 4.296, 18.287], [-4.72, 9.108, 18.227], [0.03, 3.608, 19.065], [-2.356, 8.405, 19.056], [-4.778, 13.22, 19.016], [0.857, 10.031, 19.037], [-5.583, 6.815, 19.034], [0.15, 7.401, 20.059], [-2.236, 12.194, 20.021], [-0.639, 0.997, 19.992], [-3.072, 5.786, 20.045], [-5.462, 10.58, 20.011], [-0.796, 5.019, 20.906], [-3.107, 9.918, 20.836], [2.512, 6.719, 20.792], [0.083, 11.518, 20.755], [-6.344, 8.304, 20.833]]}, "structure_relaxed_in_r2scan": {"lattice_angstrom": [[4.014, 8.028, 0.0], [-8.028, 8.028, 0.0], [0.574, 2.118, 35.111]], "species": ["Pt", "Pt", "Pt", "Pt", "Pt", "Si", "Si", "Si", "Si", "Si", "Si", "Si", "Al", "Si", "Pt", "Pt", "Pt", "Pt", "Pt", "Pt", "Pt", "Pt", "Pt", "Al", "Al", "Pt", "Al", "Al", "Al", "As", "As", "As", "As", "As", "As", "Al", "Al", "Al", "Al", "Al", "Al", "As", "As", "As", "As", "As", "As", "Al", "Al", "Al", "Al", "Al", "Al", "As", "As", "As", "As", "As", "As", "Al", "Al", "Al", "Al", "Al", "Al", "As", "As", "As", "As", "As", "As", "Al", "Al", "Al", "Al", "Al", "Al", "As", "As", "As", "As", "As", "As", "Al", "Al", "Al", "Al", "Al", "Al", "As", "As", "As", "As", "As", "As", "Al", "Al", "Al", "Al", "Al", "Al", "As", "As", "As", "As", "As", "As", "Al", "Al", "Al", "Al", "Al", "Al", "Al", "Pt", "Pt", "Pt", "Pt", "Pt", "Pt", "Pt", "Pt", "Pt", "Pt", "Si", "Si", "Si", "Si", "Si", "Si", "Si", "Si", "Si", "Si", "Pt", "Pt", "Pt", "Pt", "Pt", "Pt", "Pt", "Pt", "Pt", "Pt", "Si", "Si", "Si", "Si", "Si", "Si", "Si", "Si", "Si", "Si", "Pt", "Pt", "Pt", "Pt", "Pt", "Pt", "Pt", "Pt", "Pt", "Pt", "Si", "Si", "Si", "Si", "Si", "Si", "Si", "Si", "Si", "Si", "Pt", "Pt", "Pt", "Pt", "Pt"], "cartesian_positions_angstrom": [[-2.472, 5.325, -13.964], [-4.866, 10.182, -13.98], [0.783, 6.999, -13.933], [-1.692, 11.805, -13.955], [-0.041, 0.516, -13.873], [0.738, 2.959, -13.12], [-4.056, 12.523, -13.065], [-4.855, 6.091, -13.091], [-1.75, 8.037, -12.83], [1.204, 9.575, -12.706], [-4.032, 8.596, -12.036], [1.39, 5.748, -11.963], [-1.566, 3.795, -11.964], [-3.435, 15.29, -11.876], [-0.918, 6.202, -11.705], [-1.058, 10.077, -11.776], [-6.354, 9.367, -11.745], [-3.889, 4.605, -11.557], [2.255, 7.896, -11.357], [-3.815, 10.813, -11.349], [-4.53, 13.478, -10.932], [0.642, 3.81, -10.925], [-5.306, 6.934, -10.878], [-2.103, 12.575, -10.471], [-0.222, 8.166, -10.394], [1.476, 10.322, -10.266], [-2.652, 6.031, -9.934], [-5.558, 10.269, -9.581], [-2.298, 9.982, -9.584], [2.037, 8.351, -8.817], [-5.855, 8.035, -8.576], [2.016, 4.474, -8.622], [-2.128, 4.048, -8.548], [-2.072, 7.894, -8.381], [-2.015, 11.911, -8.164], [-7.94, 8.073, -7.252], [-0.018, 4.053, -7.221], [0.081, 7.977, -7.159], [-4.129, 12.076, -7.056], [-4.077, 8.029, -6.94], [-3.962, 3.958, -6.975], [0.011, 2.033, -5.764], [0.005, 6.0, -5.704], [0.023, 9.945, -5.658], [-4.004, 5.992, -5.611], [-4.038, 10.075, -5.624], [-4.037, 14.128, -5.715], [-2.007, 14.048, -4.257], [-6.021, 10.034, -4.257], [2.007, 6.021, -4.257], [-2.007, 2.007, -4.257], [-2.007, 6.021, -4.257], [-2.007, 10.034, -4.257], [-6.021, 8.028, -2.838], [2.007, 4.014, -2.838], [2.007, 8.028, -2.838], [-2.007, 4.014, -2.838], [-2.007, 8.028, -2.838], [-2.007, 12.041, -2.838], [-4.014, 4.014, -1.419], [-4.014, 8.028, -1.419], [-4.014, 12.041, -1.419], [0.0, 0.0, -1.419], [0.0, 4.014, -1.419], [0.0, 8.028, -1.419], [-4.014, 6.021, 0.0], [-4.014, 10.034, 0.0], [-4.014, 14.048, 0.0], [0.0, 2.007, 0.0], [0.0, 6.021, 0.0], [0.0, 10.034, 0.0], [2.007, 10.034, 1.419], [-2.007, 6.021, 1.419], [-2.007, 10.034, 1.419], [-6.021, 6.021, 1.419], [-6.021, 10.034, 1.419], [2.007, 6.021, 1.419], [-2.007, 4.014, 2.838], [-2.007, 8.028, 2.838], [-2.007, 12.041, 2.838], [-6.021, 8.028, 2.838], [2.007, 4.014, 2.838], [2.007, 8.028, 2.838], [0.0, 0.0, 4.257], [0.0, 4.014, 4.257], [0.0, 8.028, 4.257], [-4.014, 4.014, 4.257], [-4.014, 8.028, 4.257], [-4.014, 12.041, 4.257], [0.008, 2.034, 5.681], [0.006, 6.004, 5.698], [0.034, 10.04, 5.661], [-4.082, 6.026, 5.663], [-3.937, 10.048, 5.709], [-4.091, 14.024, 5.655], [-2.056, 6.01, 7.039], [-2.112, 14.026, 7.056], [-5.982, 10.12, 7.071], [-2.011, 2.093, 7.114], [-1.898, 10.077, 7.149], [2.002, 5.956, 7.183], [-6.012, 8.077, 8.348], [2.167, 8.032, 8.403], [-1.837, 7.989, 8.493], [-2.269, 4.087, 8.529], [-2.026, 12.094, 8.576], [-6.079, 11.994, 8.709], [-3.997, 8.076, 9.629], [0.176, 0.612, 9.81], [-0.256, 3.776, 9.913], [-4.238, 4.454, 10.325], [-3.521, 11.455, 10.424], [-1.405, 6.648, 10.595], [1.866, 7.668, 10.733], [-5.939, 11.607, 11.379], [-1.02, 2.022, 11.558], [-3.734, 6.597, 11.585], [-2.488, 13.398, 11.754], [-4.216, 9.438, 11.742], [-0.184, 8.548, 11.772], [0.669, 5.915, 12.03], [-1.952, 4.565, 12.033], [-1.618, 10.806, 12.106], [-4.021, 15.625, 12.111], [-5.715, 7.653, 12.249], [0.739, 10.694, 12.247], [-4.829, 13.412, 12.434], [-2.357, 8.384, 12.747], [0.162, 3.62, 12.841], [-5.416, 10.608, 13.59], [-3.129, 5.843, 13.799], [-0.75, 1.109, 13.792], [-2.264, 12.301, 13.809], [0.166, 7.456, 13.827], [2.521, 6.641, 14.48], [-6.352, 8.298, 14.511], [-3.116, 9.922, 14.541], [-0.669, 5.137, 14.618], [0.165, 11.489, 14.526], [-1.9, 7.515, 15.184], [-4.34, 12.276, 15.116], [1.336, 9.05, 15.233], [-5.132, 5.848, 15.241], [0.577, 2.724, 15.146], [1.38, 5.033, 15.882], [-1.025, 9.839, 15.833], [-3.466, 14.612, 15.793], [-1.85, 3.393, 15.829], [-4.293, 8.182, 15.799], [-1.149, 5.974, 16.894], [-3.562, 10.768, 16.835], [2.06, 7.531, 16.869], [-4.343, 4.335, 16.863], [-6.744, 9.15, 16.823], [-5.943, 11.508, 17.588], [-0.29, 8.316, 17.568], [-2.755, 13.114, 17.546], [-1.045, 1.916, 17.538], [-3.519, 6.708, 17.563], [0.87, 5.884, 18.267], [-1.529, 10.707, 18.2], [-3.932, 15.526, 18.181], [-2.311, 4.28, 18.23], [-4.732, 9.107, 18.193], [0.055, 3.537, 18.981], [-2.323, 8.34, 18.932], [-4.763, 13.179, 18.918], [0.909, 9.974, 18.918], [-5.564, 6.744, 18.907], [0.152, 7.42, 19.976], [-2.256, 12.218, 19.913], [-0.64, 1.004, 19.917], [-3.073, 5.788, 19.947], [-5.473, 10.578, 19.955], [-0.774, 4.985, 20.718], [-3.084, 9.878, 20.607], [2.519, 6.685, 20.618], [0.089, 11.485, 20.583], [-6.342, 8.255, 20.595]]}}], "notes_on_the_results": {"notes": ["in 1 of its 4 cells the two crystals have mixed, so the interface isn't abrupt: the barrier there is that of the mixed layer found, and not of the contact's own crystal and face, and the interface energy includes the heat of that reaction, as far as this thin cell and short search let it go", "the search could add or remove atoms at the chemical potentials given, as if from a reservoir, and the interface energy includes what that gained; had the two crystals been their only source, with pure elements left over, the same cells would give 1.59 J/m², or less if those elements reacted in turn"]}, "run_times": ["structure search with the learned potential PET-MAD, 5 runs (125 to 179 atoms): 621 to 1,234 s each on 16 vCPUs (AMD EPYC).", "r²SCAN relaxation in our DFT code, 4 runs (125 to 179 atoms): 178 to 489 s each on 16 vCPUs (AMD EPYC, Intel Xeon).", "r²SCAN single point in our DFT code (138 atoms): 353 s on 16 vCPUs (AMD EPYC).", "r²SCAN single point in our DFT code, 2 runs (125 to 178 atoms): 131 to 256 s each on 16 vCPUs (AMD EPYC).", "r²SCAN single point in our DFT code (179 atoms): 201 s on 60 vCPUs (AMD EPYC)."]}